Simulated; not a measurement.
{"formula": "Ca2Au3AlGe4", "space_group": "P-4m2", "property": "orbital make-up of the electronic states", "method": {"name": "r²SCAN, with Löwdin's projections of the states", "program": "our DFT code", "known_error": "In our tests on 61 crystals, our DFT code and VASP agreed within 0.05 eV on a centre and 1 point on a share nine times in ten, but another choice of orbitals often changes a share by 10 to 60% of itself, and typically moves a centre by 0.1 eV, or by 0.3 for an early metal's d and 0.7 for a metal's p."}, "notes": ["Our DFT code projects the states on free atoms' orbitals, made orthogonal by Löwdin's method, and our own script averages over energy, so counts and shares are approximate.", "A shell's centre is the mean energy of the middle 80% of its filled states, over all its element's atoms, and its marks are the means around their 10% and 90% points. Its count includes its share of the bonds, so a formally empty shell has one too.", "Energies are from the Fermi level, and states are counted down to −12 eV, or −17 for Al 3p, Ge 4s and Ge 4p. A shell may have gaps between its marks, so its centre is a mean and needn't be a level. Weight in a distant band can pull a mark far out, and the centre too.", "Densities of states are of both spins, and are converged to about 5%, except beside narrow peaks and in dips. Those at the Fermi level are averaged over about 0.1 eV, so beside a steep edge they take in its tail.", "The rest of the states lies in shells that aren't named, such as most elements' outer s, or in no orbital, as between the atoms. Most metals' empty p shells aren't projected on, so their neighbours' counts and shares take in part of that weight.", "The empty d shell of Ca is projected on for the shares, and not for the counts.", "The d shell of Ca is wide enough to take in part of the neighbours' states, so its weight at the Fermi level can be too high.", "These states are calculated without spin–orbit coupling, which would split Au 5d."], "structure": {"cell": {"a": 4.198, "c": 11.417}, "sites": [["Ca", "2g", 0, 0.5, 0.2489], ["Au", "1a", 0, 0, 0], ["Au", "2g", 0, 0.5, 0.6441], ["Al", "1b", 0.5, 0.5, 0], ["Ge", "1c", 0.5, 0.5, 0.5], ["Ge", "1d", 0, 0, 0.5], ["Ge", "2g", 0, 0.5, 0.8615]], "relaxed_in": "r²SCAN", "starting_structure": "a calculated one from the Alexandria database"}, "values": {"filled_shells": {"Au 5d": {"electrons_per_atom": 9.6, "centre_eV": -5.51, "lower_mark_eV": -6.7, "upper_mark_eV": -3.7}, "Al 3p": {"electrons_per_atom": 2.2, "centre_eV": -4.87, "lower_mark_eV": -10.2, "upper_mark_eV": -1.4}, "Ge 4s": {"electrons_per_atom": 1.6, "centre_eV": -8.8, "lower_mark_eV": -11.4, "upper_mark_eV": -2.7}, "Ge 4p": {"electrons_per_atom": 3.2, "centre_eV": -3.58, "lower_mark_eV": -7.3, "upper_mark_eV": -0.8}}, "states_at_the_fermi_level_per_eV_per_atom": 0.23, "mean_states_per_eV_per_atom_in_ranges_from_the_fermi_level": {"−1.5 to 0 eV": 0.34, "−0.3 to 0 eV": 0.23, "0 to 0.3 eV": 0.24, "0 to 1.5 eV": 0.26}, "shares_at_the_fermi_level_percent": {"Ge 4p": 52, "Ca 3d": 13, "Au 5d": 12, "Ge 4s": 9, "Al 3p": 2, "the rest": 12}, "states_at_the_fermi_level_per_eV_per_atom_of_its_element": {"Ca 3d": 0.15, "Au 5d": 0.093, "Al 3p": 0.053, "Ge 4s": 0.055, "Ge 4p": 0.3}}, "ground_state": {"method": "r²SCAN", "program": "our DFT code", "energy_above_hull_meV_per_atom": 86, "magnetic_order": "none"}, "notes_on_the_results": {"notes": ["Within 1.5 eV of the Fermi level the density of states, per eV and atom and averaged over about 0.1 eV, is highest (0.52) at the upper end of that range. Within 1.5 eV of the Fermi level it is lowest (0.13) at +0.85 eV."]}, "run_times": {"this_property": ["Our DFT code, r²SCAN single point with density of states, 2 runs (10 atoms, 243 k-points, 1,536-point k-mesh for the density of states): 33 to 44 s each on 16 vCPUs (AMD EPYC).", "Of these, the runs added for the analysis of the shells (methods run: r²SCAN) used 12 vCPU-minutes.", "Of these, the runs added for the analysis of the Fermi level (methods run: r²SCAN) used 8.8 vCPU-minutes.", "A calculation may also rest on runs that weren't added for it."]}}